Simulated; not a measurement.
{"material": "Sr₀.₅Pb₀.₅Zr₀.₂₅Ti₀.₇₅O₃/LaAl₀.₂₅Sc₀.₇₅O₃ on KTaO₃(001)", "family": "junctions of perovskite oxides", "design": {"substrate": "KTaO3", "face": "001", "first": "Sr0.5Pb0.5Zr0.25Ti0.75O3", "second": "LaAl0.25Sc0.75O3"}, "junction": "Sr₀.₅Pb₀.₅Zr₀.₂₅Ti₀.₇₅O₃/LaAl₀.₂₅Sc₀.₇₅O₃ on KTaO₃(001)", "structure": "perovskite", "substrate": "KTaO₃", "face": "(001)", "method": {"program": "dft", "version": "0.2.0 for most permittivities and relaxations of superlattices", "settings": "PAW at 520 eV. Each layer is relaxed in r²SCAN as a strained bulk crystal. Its band edges are those of a dielectric-dependent hybrid, which is PBE0 with its share of exact exchange set once to the inverse of the layer's electronic permittivity in r²SCAN. r²SCAN adds the shifts from a finer k-mesh and from spin–orbit coupling. The potentials at the atoms of an r²SCAN superlattice line up the two layers, whose middles are held while the interfaces relax, and the barriers are the mean of its two interfaces'."}, "check_against_measurements": {"summary": "The barrier for holes was compared with five measured junctions (Schafranek et al., 2011; Treske et al., 2015; Baniecki et al., 2017; Kim et al., 2019; Hoffmann et al., 2026), which are too few for a verdict. Two of the five are photoemission values that their authors think 0.3 and 0.4 eV too small, and two more junctions were left out since laboratories disagree. Its mean error was 0.58 eV in a value, more than the measured values' mean size of 0.34 eV, and 0.43 eV in a change between two junctions, which beats predicting no change (0.73 eV) only through one of the five. Two barriers calculated as 1.1 eV were measured as 0.16 and 0.30 eV, and one calculated as −0.54 eV as 0.15 eV. HSE06, which hadn't been chosen beforehand, did better on the same five, with 0.37 eV in a value and 0.16 eV in a change. The barrier for electrons did worse than predicting no change, with a mean error of 1.2 eV on six junctions, whose values were derived from valence offsets and gaps, or from tunnelling fits that their authors call underestimates (Kim et al., 2017 and 2019; Cho et al., 2021). Alloys and the gaps are unchecked.", "properties": {"barrier for holes": {"bar": "missed, with too few cases, an error in a change of 0.43 eV, against a bar of 0.35 and 0.73 for predicting no change, and an error in a value of 0.58 eV, against a bar of 0.17", "least_change_taken_as_resolved": "0.75 eV"}}, "failed": {"barrier for electrons": "an error in a change of 0.83 eV, against a bar of 0.13 and 0.27 for predicting no change"}}, "warnings": "An alloy is one small ordered cell, the interfaces are undoped, and the atoms don't vibrate. Whether a layer could be grown, or would relax its strain, separate or take another structure, is untested. Each bulk layer keeps a centre of inversion, so a ferroelectric is calculated unpolarised. The superlattice's free planes can polarise. In five junctions with a titanate, barring their moves in the plane changed the r²SCAN line-up by up to 0.05 eV. Relaxed in the DFT code's r²SCAN, eleven alloys' lattice constants lay from 0.1% below to 0.8% above the interpolated ones, so an alloy's strains can be out by that much. Two B cations in equal amounts are in rock-salt order, whose gap may be far from a random alloy's. The layers share an AO plane at one interface and a BO₂ plane at the other, and the barriers are the mean of the two. Those planes leave no charge even where the cations' valences differ, so any electron gas is left out.", "definitions": "The barrier for electrons is the second layer's conduction edge less the first's, and that for holes is the first's valence edge less the second's. Of the four methods, the last is the result, and the only one that the check against measurements speaks of. The substrate only sets the lattice in the plane. Strain is positive under tension, against a lattice that in an alloy is interpolated linearly between calculated ones.", "barriers_from_the_first_layer_into_the_second_eV": {"r²SCAN": {"electrons": 2.37, "holes": 0.385}, "HSE06": {"electrons": 2.563, "holes": 0.672}, "dielectric-dependent hybrid": {"electrons": 2.729, "holes": 0.884}, "that hybrid with spin–orbit coupling": {"electrons": 2.753, "holes": 0.884}}, "calculated_alignment": "straddling (type I)", "layers": [{"material": "Sr₀.₅Pb₀.₅Zr₀.₂₅Ti₀.₇₅O₃", "is_an_ordered_model_of_an_alloy": true, "strains_along_the_cell_vectors_in_the_plane_percent": [0.5, 0.5], "principal_strains_in_the_plane_percent": [0.5, 0.5], "strain_along_the_growth_percent": -0.01, "mean_bonds_A": {"Zr–O": 2.08, "Ti–O": 1.979}, "mean_B_O_B_angles_degrees": {"in the plane": 167.4, "across the plane": 168.6}, "electronic_permittivity_r2scan": 6.11, "share_of_exact_exchange": 0.164, "orbitals_of_the_edges_r2scan": {"valence": {"O 2p": 0.759, "Pb 6s": 0.238}, "conduction": {"Ti 3d": 0.995}}, "gap_eV": {"r²SCAN": 1.784, "HSE06": 2.623, "dielectric-dependent hybrid": 2.671, "that hybrid with spin–orbit coupling": 2.647}, "structure_before_relaxing_A": {"symbols": ["O", "O", "O", "O", "O", "O", "O", "O", "O", "O", "O", "O", "Zr", "Ti", "Ti", "Ti", "Sr", "Pb", "Sr", "Pb"], "cell": [[5.643, 0.0, 0.0], [0.0, 5.643, 0.0], [0.0, 0.0, 7.917335]], "positions": [[1.269675, 1.551825, -0.197929], [4.091175, 1.269675, 0.197929], [1.551825, 4.373325, -0.197929], [4.373325, 4.091175, 0.197929], [0.282157, 0.0, 1.979334], [2.539343, 2.8215, 1.979334], [1.269675, 1.551825, 4.156596], [4.091175, 1.269675, 3.760739], [1.551825, 4.373325, 4.156596], [4.373325, 4.091175, 3.760739], [-0.282157, 0.0, 5.938001], [3.103657, 2.8215, 5.938001], [0.0, 0.0, 0.0], [2.8215, 2.8215, 0.0], [0.0, 0.0, 3.958668], [2.8215, 2.8215, 3.958668], [2.8215, 0.0, 1.979334], [0.0, 2.8215, 1.979334], [2.8215, 0.0, 5.938001], [0.0, 2.8215, 5.938001]]}, "structure_after_relaxing_A": {"symbols": ["O", "O", "O", "O", "O", "O", "O", "O", "O", "O", "O", "O", "Zr", "Ti", "Ti", "Ti", "Sr", "Pb", "Sr", "Pb"], "cell": [[5.643, 0.0, 0.0], [0.0, 5.643, 0.0], [0.012651, -0.031511, 7.940431]], "positions": [[1.298374, 1.599734, 7.750219], [3.975066, 1.245971, 0.082641], [1.680585, 4.365518, 7.85779], [4.357277, 4.011755, 0.190212], [0.197836, 0.054059, 2.060803], [2.639984, 2.763226, 2.008606], [1.44971, 1.365065, 4.137165], [4.240926, 1.400267, 3.881574], [1.414725, 4.211223, 4.058857], [4.205941, 4.246424, 3.803266], [5.457816, -0.085569, 5.879628], [3.015667, 2.848263, 5.931825], [0.0, 0.0, 0.0], [2.8215, 2.8215, 0.0], [0.006326, -0.015755, 3.970216], [2.827826, 2.805745, 3.970216], [2.822105, -0.030874, 2.041761], [0.007097, 2.804738, 2.061521], [2.833546, -0.000637, 5.89867], [0.005555, 2.806751, 5.87891]]}}, {"material": "LaAl₀.₂₅Sc₀.₇₅O₃", "is_an_ordered_model_of_an_alloy": true, "strains_along_the_cell_vectors_in_the_plane_percent": [0.05, 0.05], "principal_strains_in_the_plane_percent": [0.05, 0.05], "strain_along_the_growth_percent": 0.19, "mean_bonds_A": {"Al–O": 1.955, "Sc–O": 2.089}, "mean_B_O_B_angles_degrees": {"in the plane": 152.9, "across the plane": 152.2}, "electronic_permittivity_r2scan": 4.59, "share_of_exact_exchange": 0.218, "orbitals_of_the_edges_r2scan": {"valence": {"O 2p": 0.973, "La 5p": 0.009, "La 5d": 0.009}, "conduction": {"O 2p": 0.034, "Sc 3d": 0.549, "La 5d": 0.137, "La 4f": 0.278}}, "gap_eV": {"r²SCAN": 4.539, "HSE06": 5.858, "dielectric-dependent hybrid": 6.284, "that hybrid with spin–orbit coupling": 6.283}, "structure_before_relaxing_A": {"symbols": ["O", "O", "O", "O", "O", "O", "O", "O", "O", "O", "O", "O", "Al", "Sc", "Sc", "Sc", "La", "La", "La", "La"], "cell": [[5.643, 0.0, 0.0], [0.0, 5.643, 0.0], [0.0, 0.0, 7.974455]], "positions": [[1.269675, 1.551825, -0.19934], [4.091175, 1.269675, 0.19934], [1.551825, 4.373325, -0.19934], [4.373325, 4.091175, 0.19934], [0.28218, 0.0, 1.993614], [2.53932, 2.8215, 1.993614], [1.269675, 1.551825, 4.186568], [4.091175, 1.269675, 3.787887], [1.551825, 4.373325, 4.186568], [4.373325, 4.091175, 3.787887], [-0.28218, 0.0, 5.980841], [3.10368, 2.8215, 5.980841], [0.0, 0.0, 0.0], [2.8215, 2.8215, 0.0], [0.0, 0.0, 3.987228], [2.8215, 2.8215, 3.987228], [2.8215, 0.0, 1.993614], [0.0, 2.8215, 1.993614], [2.8215, 0.0, 5.980841], [0.0, 2.8215, 5.980841]]}, "structure_after_relaxing_A": {"symbols": ["O", "O", "O", "O", "O", "O", "O", "O", "O", "O", "O", "O", "Al", "Sc", "Sc", "Sc", "La", "La", "La", "La"], "cell": [[5.643, 0.0, 0.0], [0.0, 5.643, 0.0], [0.018264, 0.004379, 7.992358]], "positions": [[1.213112, 1.518129, 7.652735], [4.147258, 1.197179, 0.344762], [1.514007, 4.4502, 7.647595], [4.448152, 4.12925, 0.339622], [0.473414, 0.109011, 1.898448], [2.337037, 2.953536, 1.986956], [1.129758, 1.702002, 4.36009], [3.955409, 1.119134, 3.61076], [1.705855, 4.528245, 4.381598], [4.531507, 3.945377, 3.632268], [5.187851, -0.104632, 6.09391], [3.324227, 2.693843, 6.005402], [-0.0, 0.0, -0.0], [2.8215, 2.8215, 0.0], [0.009132, 0.002189, 3.996179], [2.830632, 2.823689, 3.996179], [2.865779, -0.173283, 1.949514], [-0.03225, 2.625654, 1.948494], [2.795485, 0.177662, 6.042843], [0.050514, 3.021725, 6.043863]]}}], "superlattice": {"thicknesses_A": {"LaAl₀.₂₅Sc₀.₇₅O₃": 22.0, "Sr₀.₅Pb₀.₅Zr₀.₂₅Ti₀.₇₅O₃": 25.8}, "atoms_held": [1, 3, 6, 8, 11, 14, 17, 20, 23, 26, 29, 31, 34, 36, 39, 42, 45, 48, 51, 53, 56, 59, 63, 66, 70, 73, 76, 79, 82, 85, 89, 92, 95, 98, 102, 105, 108, 111, 115, 118], "structure_before_relaxing_A": {"symbols": ["O", "O", "O", "O", "O", "O", "O", "O", "O", "O", "O", "O", "O", "O", "O", "O", "O", "O", "O", "O", "O", "O", "O", "O", "O", "O", "O", "O", "O", "O", "O", "O", "O", "Al", "Al", "Al", "Sc", "Sc", "Sc", "Sc", "Sc", "Sc", "Sc", "Sc", "La", "La", "La", "La", "La", "La", "La", "La", "La", "La", "La", "O", "O", "O", "O", "O", "O", "O", "O", "O", "O", "O", "O", "O", "O", "O", "O", "O", "O", "O", "O", "O", "O", "O", "O", "O", "O", "O", "O", "O", "O", "O", "O", "O", "O", "O", "O", "O", "O", "O", "Zr", "Zr", "Zr", "Ti", "Ti", "Ti", "Ti", "Ti", "Ti", "Ti", "Ti", "Ti", "Ti", "Sr", "Sr", "Sr", "Pb", "Pb", "Pb", "Sr", "Sr", "Sr", "Sr", "Pb", "Pb", "Pb"], "cell": [[5.643, 0.0, 0.0], [0.0, 5.643, 0.0], [0.091342, -0.090368, 47.785385]], "positions": [[1.28619, 1.423382, 47.445762], [1.213112, 1.518129, 7.652735], [1.231376, 1.522508, 15.645093], [4.165522, 1.201558, 8.33712], [4.183786, 1.205937, 16.329478], [1.587085, 4.355453, 47.440622], [1.514007, 4.4502, 7.647595], [1.532271, 4.454579, 15.639953], [4.466416, 4.133629, 8.33198], [4.48468, 4.138008, 16.324338], [0.473414, 0.109011, 1.898448], [0.491678, 0.11339, 9.890806], [0.509942, 0.117769, 17.883164], [2.337037, 2.953536, 1.986956], [2.355301, 2.957915, 9.979314], [2.373565, 2.962294, 17.971672], [1.129758, 1.702002, 4.36009], [1.148022, 1.706381, 12.352448], [1.166286, 1.71076, 20.344806], [3.955409, 1.119134, 3.61076], [3.973673, 1.123513, 11.603118], [3.991937, 1.127892, 19.595476], [1.705855, 4.528245, 4.381598], [1.724119, 4.532624, 12.373956], [1.742383, 4.537003, 20.366314], [4.531507, 3.945377, 3.632268], [4.549771, 3.949756, 11.624626], [4.568035, 3.954135, 19.616984], [5.187851, 5.538368, 6.09391], [5.206115, 5.542747, 14.086268], [3.324227, 2.693843, 6.005402], [3.342491, 2.698222, 13.99776], [3.360755, 2.702601, 21.990118], [-0.0, 0.0, 0.0], [0.018264, 0.004379, 7.992358], [0.036528, 0.008758, 15.984716], [2.839764, 2.825879, 7.992358], [2.858028, 2.830258, 15.984716], [0.009132, 0.002189, 3.996179], [0.027396, 0.006568, 11.988537], [0.04566, 0.010947, 19.980895], [2.830632, 2.823689, 3.996179], [2.848896, 2.828068, 11.988537], [2.86716, 2.832447, 19.980895], [2.865779, 5.469717, 1.949514], [2.884043, 5.474096, 9.941872], [2.902307, 5.478475, 17.93423], [5.61075, 2.625654, 1.948494], [5.629014, 2.630033, 9.940852], [5.647278, 2.634412, 17.93321], [2.795485, 0.177662, 6.042843], [2.813749, 0.182041, 14.035201], [0.050514, 3.021725, 6.043863], [0.068778, 3.026104, 14.036221], [0.087042, 3.030483, 22.028579], [1.339112, 1.635409, 23.77388], [1.351763, 1.603898, 31.714311], [1.364414, 1.572387, 39.654742], [4.028455, 1.250135, 24.046733], [4.041106, 1.218624, 31.987164], [4.053757, 1.187113, 39.927595], [3.975066, 1.245971, 0.082641], [1.721323, 4.401193, 23.881451], [1.733974, 4.369682, 31.821882], [1.746625, 4.338171, 39.762313], [4.410666, 4.015919, 24.154304], [4.423317, 3.984408, 32.094735], [4.435968, 3.952897, 40.035166], [4.357277, 4.011755, 0.190212], [0.251225, 0.058223, 26.024895], [0.263876, 0.026712, 33.965326], [0.276527, -0.004799, 41.905757], [2.693373, 2.76739, 25.972698], [2.706024, 2.735879, 33.913129], [2.718675, 2.704368, 41.85356], [1.503099, 1.369229, 28.101257], [1.51575, 1.337718, 36.041688], [1.528401, 1.306207, 43.982119], [4.294315, 1.404431, 27.845666], [4.306966, 1.37292, 35.786097], [4.319617, 1.341409, 43.726528], [1.468114, 4.215387, 28.022949], [1.480765, 4.183876, 35.96338], [1.493416, 4.152365, 43.903811], [4.25933, 4.250588, 27.767358], [4.271981, 4.219077, 35.707789], [4.284632, 4.187566, 43.64822], [5.498554, 5.593106, 21.903289], [5.511205, 5.561595, 29.84372], [5.523856, 5.530084, 37.784151], [5.536507, 5.498573, 45.724582], [3.069056, 2.852427, 29.895917], [3.081707, 2.820916, 37.836348], [3.094358, 2.789405, 45.776779], [0.053389, 0.004164, 23.964092], [0.06604, -0.027347, 31.904523], [0.078691, -0.058858, 39.844954], [2.874889, 2.825664, 23.964092], [2.88754, 2.794153, 31.904523], [2.900191, 2.762642, 39.844954], [2.8215, 2.8215, -0.0], [0.059715, -0.011591, 27.934308], [0.072366, -0.043102, 35.874739], [0.085017, -0.074613, 43.81517], [2.881215, 2.809909, 27.934308], [2.893866, 2.778398, 35.874739], [2.906517, 2.746887, 43.81517], [2.875494, -0.02671, 26.005853], [2.888145, -0.058221, 33.946284], [2.900796, 5.553268, 41.886715], [0.060486, 2.808902, 26.025613], [0.073137, 2.777391, 33.966044], [0.085788, 2.74588, 41.906475], [2.874284, 0.035038, 21.922331], [2.886935, 0.003527, 29.862762], [2.899586, -0.027984, 37.803193], [2.912237, -0.059495, 45.743624], [0.058944, 2.810915, 29.843002], [5.714595, 2.779404, 37.783433], [5.727246, 2.747893, 45.723864]]}, "structure_after_relaxing_A": {"symbols": ["O", "O", "O", "O", "O", "O", "O", "O", "O", "O", "O", "O", "O", "O", "O", "O", "O", "O", "O", "O", "O", "O", "O", "O", "O", "O", "O", "O", "O", "O", "O", "O", "O", "Al", "Al", "Al", "Sc", "Sc", "Sc", "Sc", "Sc", "Sc", "Sc", "Sc", "La", "La", "La", "La", "La", "La", "La", "La", "La", "La", "La", "O", "O", "O", "O", "O", "O", "O", "O", "O", "O", "O", "O", "O", "O", "O", "O", "O", "O", "O", "O", "O", "O", "O", "O", "O", "O", "O", "O", "O", "O", "O", "O", "O", "O", "O", "O", "O", "O", "O", "Zr", "Zr", "Zr", "Ti", "Ti", "Ti", "Ti", "Ti", "Ti", "Ti", "Ti", "Ti", "Ti", "Sr", "Sr", "Sr", "Pb", "Pb", "Pb", "Sr", "Sr", "Sr", "Sr", "Pb", "Pb", "Pb"], "cell": [[5.643, 0.0, 0.0], [0.0, 5.643, 0.0], [0.091342, -0.090368, 47.785385]], "positions": [[1.557811, 1.267696, 47.664672], [1.213112, 1.518129, 7.652735], [1.230755, 1.52368, 15.63275], [4.165522, 1.201558, 8.33712], [4.183077, 1.207721, 16.317662], [1.464858, 4.124041, 47.647799], [1.514007, 4.4502, 7.647595], [1.529229, 4.451645, 15.633771], [4.466416, 4.133629, 8.33198], [4.478371, 4.142721, 16.317732], [0.33978, 0.064393, 1.869103], [0.491678, 0.11339, 9.890806], [0.505397, 0.115499, 17.847392], [2.468566, 2.902119, 1.894014], [2.355301, 2.957915, 9.979314], [2.383273, 2.945569, 17.961023], [1.090499, 1.741595, 4.26447], [1.148022, 1.706381, 12.352448], [1.142919, 1.720543, 20.292628], [3.869737, 1.051634, 3.635208], [3.973673, 1.123513, 11.603118], [4.004076, 1.153044, 19.570651], [1.726836, 4.556352, 4.275519], [1.724119, 4.532624, 12.373956], [1.680308, 4.477789, 20.281155], [4.58833, 3.885236, 3.632847], [4.549771, 3.949756, 11.624626], [4.548139, 3.952016, 19.61587], [5.19675, 5.539404, 6.071187], [5.206115, 5.542747, 14.086268], [3.300556, 2.703534, 5.978646], [3.342491, 2.698222, 13.99776], [3.296499, 2.787348, 22.078177], [0.041182, -0.019756, -0.006985], [0.018264, 0.004379, 7.992358], [0.033448, 0.012536, 15.969331], [2.839764, 2.825879, 7.992358], [2.857459, 2.829325, 15.979227], [-0.022742, 0.020986, 3.959854], [0.027396, 0.006568, 11.988537], [0.057069, 0.008038, 19.901894], [2.847704, 2.829082, 3.956907], [2.848896, 2.828068, 11.988537], [2.85319, 2.831278, 19.970492], [2.80812, 5.540402, 1.866212], [2.884043, 5.474096, 9.941872], [2.902284, 5.479934, 17.928141], [5.659505, 2.75169, 1.852414], [5.629014, 2.630033, 9.940852], [5.647304, 2.646335, 17.918295], [2.788375, 0.176265, 6.006333], [2.813749, 0.182041, 14.035201], [0.048286, 3.023627, 6.01333], [0.068778, 3.026104, 14.036221], [0.100144, 3.043754, 21.905564], [1.28458, 1.675282, 23.668871], [1.351763, 1.603898, 31.714311], [1.345554, 1.581912, 39.698829], [4.001331, 1.266444, 24.216387], [4.041106, 1.218624, 31.987164], [4.021043, 1.170545, 39.934868], [4.233506, 1.392675, 0.236155], [1.633562, 4.364478, 23.743276], [1.733974, 4.369682, 31.821882], [1.729712, 4.327582, 39.786683], [4.381569, 4.043068, 24.238856], [4.423317, 3.984408, 32.094735], [4.42498, 3.944505, 40.01572], [4.231597, 4.241265, 0.246364], [0.32398, 0.134671, 26.048789], [0.263876, 0.026712, 33.965326], [0.219342, -0.116055, 41.965784], [2.602901, 2.858775, 25.99837], [2.706024, 2.735879, 33.913129], [2.695474, 2.7295, 41.903607], [1.493719, 1.458343, 28.128917], [1.51575, 1.337718, 36.041688], [1.503597, 1.242047, 44.013067], [4.247182, 1.44983, 27.799055], [4.306966, 1.37292, 35.786097], [4.270377, 1.308326, 43.787811], [1.475205, 4.303035, 28.080093], [1.480765, 4.183876, 35.96338], [1.409327, 4.104529, 44.002695], [4.280307, 4.303409, 27.795923], [4.271981, 4.219077, 35.707789], [4.205497, 4.167535, 43.773772], [5.298451, 5.524533, 21.98233], [5.493851, 5.730382, 29.844419], [5.523856, 5.530084, 37.784151], [5.541032, 5.501848, 45.885381], [3.073132, 2.858198, 29.91471], [3.081707, 2.820916, 37.836348], [3.01804, 2.744522, 45.835961], [0.029237, 0.056691, 23.980083], [0.06604, -0.027347, 31.904523], [0.086196, -0.035417, 39.89311], [2.9231, 2.859005, 23.974845], [2.88754, 2.794153, 31.904523], [2.936849, 2.77281, 39.829536], [2.825144, 2.759267, -0.052594], [0.066972, -0.146316, 27.943865], [0.072366, -0.043102, 35.874739], [0.171942, -0.02431, 43.975486], [2.883096, 2.713646, 27.947725], [2.893866, 2.778398, 35.874739], [3.052047, 2.740514, 43.825767], [2.879043, -0.095576, 26.044347], [2.888145, -0.058221, 33.946284], [2.943382, 5.560993, 41.93119], [0.102249, 2.705896, 26.058933], [0.073137, 2.777391, 33.966044], [0.245366, 2.859754, 41.956155], [2.828954, 0.18668, 21.952374], [2.895362, -0.03747, 29.879601], [2.899586, -0.027984, 37.803193], [2.966862, -0.104515, 45.830769], [0.066881, 2.67697, 29.875806], [5.714595, 2.779404, 37.783433], [5.910025, 2.873246, 45.843005]]}}, "run_times": ["r²SCAN relaxation of a strained layer in the DFT code, 4 runs (20 atoms): 38 to 57 s each on 16 vCPUs (AMD EPYC).", "r²SCAN bands and permittivity of a strained layer in the DFT code, 2 runs (20 atoms): 100 to 105 s each on 16 vCPUs (AMD EPYC).", "r²SCAN, HSE06, dielectric-dependent hybrid and spin–orbit levels of a strained layer in the DFT code, 2 runs (20 atoms): 139 to 242 s each on 16 vCPUs (AMD EPYC, Intel Xeon).", "r²SCAN relaxation of the superlattice (120 atoms): 294 s on 16 vCPUs (AMD EPYC)."]}